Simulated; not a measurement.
{"formula": "Y2Al2Ge3", "space_group": "C2/m", "property": "electric field gradients and quadrupole couplings", "method": {"name": "r²SCAN", "program": "dft", "known_error": "In our tests on 74 crystals, 83 quadrupole couplings of various elements lay typically 10% from the measured ones, and within 25% four times in five, though small ones can be far off."}, "notes": ["The gradients are for atoms at rest. Vzz is the tensor's principal value of largest size. A coupling is the size of eQVzz/h, for the isotope's tabulated quadrupole moment Q (Stone, IAEA, INDC(NDS)-0833, 2021). A site's number counts its element's sites in the structure's order."], "caution": "Some of these results are doubtful; see the notes after them.", "structure": {"cell": {"a": 15.188, "b": 4.14, "c": 11.737, "beta": 126.07}, "sites": [["Y", "4i", 0.1018, 0, 0.4511], ["Y", "4i", 0.2302, 0, 0.8347], ["Al", "4i", 0.0914, 0, 0.163], ["Al", "4i", 0.4525, 0, 0.1864], ["Ge", "4i", 0.1157, 0, 0.9674], ["Ge", "4i", 0.3371, 0, 0.6823], ["Ge", "4i", 0.4154, 0, 0.3738]], "relaxed_in": "r²SCAN", "starting_structure": "a calculated one from the Alexandria database"}, "values": {"sites": {"Y1": {"Vzz_1e21_V_per_m2": 1.45, "asymmetry": 0.78}, "Y2": {"Vzz_1e21_V_per_m2": -1.47, "asymmetry": 0.8}, "Al1": {"Vzz_1e21_V_per_m2": 0.67, "asymmetry": 0.2, "Vzz_axis": "at 89° to its shortest bond (to Ge)", "isotope": "27Al", "quadrupole_coupling_size_MHz": 2.37, "highest_NQR_line_MHz": 0.706}, "Al2": {"Vzz_1e21_V_per_m2": 0.65, "asymmetry": 0.76, "Vzz_axis": "at 80° to its shortest bond (to Ge)", "isotope": "27Al", "quadrupole_coupling_size_MHz": 2.3, "highest_NQR_line_MHz": 0.632}, "Ge1": {"Vzz_1e21_V_per_m2": -3.76, "asymmetry": 0.93, "isotope": "73Ge", "quadrupole_coupling_size_MHz": 17.8, "highest_NQR_line_MHz": 2.75}, "Ge2": {"Vzz_1e21_V_per_m2": -3.15, "asymmetry": 0.1, "isotope": "73Ge", "quadrupole_coupling_size_MHz": 14.9, "highest_NQR_line_MHz": 2.48}, "Ge3": {"Vzz_1e21_V_per_m2": 9.06, "asymmetry": 0.85, "isotope": "73Ge", "quadrupole_coupling_size_MHz": 42.9, "highest_NQR_line_MHz": 6.72}}}, "ground_state": {"method": "r²SCAN", "program": "dft", "energy_above_hull_meV_per_atom": 16, "magnetic_order": "none"}, "notes_on_the_results": {"notes": ["By Löwdin's projections, Al1's p orbital along the axis of Vzz holds 0.60 electrons, and the two across it 0.65 each on average; Al2's p orbital along the axis of Vzz holds 0.64 electrons, and the two across it 0.68 each on average. These counts move charge from anions to cations, so they compare only between sites with like neighbours, and to about 0.03 electron. In our tests an imbalance of under 0.2 electron followed the gradient poorly.", "At Y1, Y2, Ge1, Ge2 and Ge3, a coarser mesh of k-points may change the gradient by up to a quarter, or by 0.04 × 10²¹ V/m² where it is small.", "Where the asymmetry is near 1, Vzz's sign and axis say little."]}, "run_times": {"this_property": ["r²SCAN single point with electric field gradients, 2 runs (14 atoms): 13 s (300 k-points) and 22 s (675 k-points) on 16 vCPUs (AMD EPYC).", "r²SCAN single point (14 atoms, 300 k-points): 19 s on 16 vCPUs (AMD EPYC).", "Together these used 14 vCPU-minutes."]}}